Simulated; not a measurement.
{"formula": "Ca13Pd2", "space_group": "P-1", "property": "relaxed structure and formation energy", "method": {"name": "r²SCAN", "program": "dft", "known_error": "On alloys and other crystals with few anions or none in our tests, it missed measured formation enthalpies by 0.05 eV per atom and volumes by 1.5% on average. Its competing phases and elements may have used any of our builds. Put on one zero, their energies agreed within 0.13 meV per atom in nine of ten, but about one magnetic run in fifty ended in another state."}, "notes": ["A learned potential took the relaxation's first steps, and DFT finished it. No distortion of lower symmetry was looked for, except any that an order of spins or orbitals brings, so the crystal may be unstable against one.", "The hull is built from a list of measured and predicted phases of these elements, in the same method. Most of those were relaxed by a learned potential and then loosely by DFT, which in a few left the potential's cell as it was.", "In our tests the cohesive energies of 22 transition metals missed by 0.4 eV per atom on average, and a compound carries its elements' errors in proportion.", "The states at the Fermi level are averaged over about 0.1 eV.", "A label such as Ca1 counts that element's sites, in the structure's order.", "The formation energy is relative to fcc Ca and fcc Pd (ferromagnetic in r²SCAN, unlike the real metal; the moments lower that metal by about 10 meV per Pd atom).", "Our list of phases has no other structure of this formula, so none was compared."], "structure": {"cell": {"a": 6.906, "b": 8.911, "c": 10.541, "alpha": 65.2, "beta": 83.86, "gamma": 82.52}, "sites": [["Ca", "1a", 0, 0, 0], ["Ca", "2i", 0.0768, 0.8446, 0.6918], ["Ca", "2i", 0.155, 0.6908, 0.3849], ["Ca", "2i", 0.2308, 0.5399, 0.0755], ["Ca", "2i", 0.3071, 0.3849, 0.7698], ["Ca", "2i", 0.3854, 0.2312, 0.4596], ["Ca", "2i", 0.4593, 0.0777, 0.1536], ["Pd", "2i", 0.1936, 0.1152, 0.7287]], "relaxed_in": "r²SCAN", "before_relaxation": {"source": "a calculated one from the Alexandria database", "space_group": "P-1", "cell": {"a": 6.827, "b": 8.852, "c": 10.519, "alpha": 65.35, "beta": 84.17, "gamma": 82.48}, "sites": [["Ca", "1a", 0, 0, 0], ["Ca", "2i", 0.0744, 0.8419, 0.6908], ["Ca", "2i", 0.1606, 0.687, 0.3866], ["Ca", "2i", 0.2302, 0.5416, 0.0743], ["Ca", "2i", 0.3073, 0.3869, 0.7711], ["Ca", "2i", 0.3876, 0.2311, 0.4565], ["Ca", "2i", 0.4553, 0.0797, 0.1519], ["Pd", "2i", 0.1938, 0.116, 0.7265]]}}, "values": {"formation_energy_eV_per_atom": -0.211, "energy_above_hull_meV_per_atom": 15, "cohesive_energy_eV_per_atom": 2.56, "band_gap_eV": 0.0, "states_at_fermi_level_per_eV_per_atom": 0.93, "unenhanced_sommerfeld_coefficient_mJ_per_K2_per_mol_of_atoms": 2.19, "density_g_per_cm3": 2.09, "volume_Å3_per_atom": 38.86, "magnetic_order": "none", "dimensions_of_bonding": 3, "is_polar": false, "nearest_neighbours_Å": {"Ca–Pd": 2.82, "Ca–Ca": 3.96}, "neighbours": {"Ca1": "2 Pd at 2.85 Å (180° apart) and 12 Ca (2 at 3.97, 2 at 3.98 and 8 at 4.00 Å)", "Ca2, Ca3, Ca5, Ca6 and Ca7": "1 Pd at 2.82 to 2.83 Å and 12 Ca at 3.96 to 4.02 Å", "Ca4": "12 Ca at 3.97 to 4.00 Å [cuboctahedron]", "Pd": "6 Ca (1 at 2.82, 4 at 2.83 and 1 at 2.85 Å) [octahedron]"}, "lowest_mixture_of_other_formulas": [{"formula": "Ca5Pd", "space_group": "Pnma", "share_of_atoms": 0.8, "formation_energy_eV_per_atom": -0.283, "structure_is_by_analogy": true}, {"formula": "Ca", "share_of_atoms": 0.2}], "energy_above_that_mixture_meV_per_atom": 15}, "notes_on_the_results": {"notes": ["The relaxed crystal is itself among the listed phases, one from Alexandria.", "No moments survive from a start with parallel spins."]}, "run_times": {"relaxation_and_ground_state": ["The learned potential PET-MAD, first guess at the structure, which DFT may not use (15 atoms): 10 s on 4 vCPUs (Intel Xeon).", "r²SCAN single point, 3 runs (15 atoms): from 13 s (60 k-points, light settings) to 41 s (24 k-points, spin-polarised) on 16 vCPUs, summing to 79 s.", "r²SCAN relaxation, 2 runs (15 atoms): 32 s (72 k-points, 5 steps) and 40 s (175 k-points, 3 steps) on 16 vCPUs (AMD EPYC).", "r²SCAN single point with band energies (15 atoms, 96 k-points, bands at 245 k-points): 39 s on 16 vCPUs (AMD EPYC).", "Together these used 51 vCPU-minutes."]}}